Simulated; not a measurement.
{"formula": "NiIr3", "space_group": "Cmmm", "property": "orbital make-up of the electronic states", "method": {"name": "r²SCAN, with Löwdin's projections of the states", "program": "our DFT code", "known_error": "In our tests on 61 crystals, our DFT code and VASP agreed within 0.05 eV on a centre and 1 point on a share nine times in ten, but another choice of orbitals often changes a share by 10 to 60% of itself, and typically moves a centre by 0.1 eV, or by 0.3 for an early metal's d and 0.7 for a metal's p."}, "notes": ["Our DFT code projects the states on free atoms' orbitals, made orthogonal by Löwdin's method, and our own script averages over energy, so counts and shares are approximate.", "A shell's centre is the mean energy of the middle 80% of its filled states, over all its element's atoms, and its marks are the means around their 10% and 90% points. Its count includes its share of the bonds, so a formally empty shell has one too.", "Energies are from the Fermi level, and states are counted down to −12 eV. A shell may have gaps between its marks, so its centre is a mean and needn't be a level. Weight in a distant band can pull a mark far out, and the centre too.", "Densities of states are of both spins, and are converged to about 5%, except beside narrow peaks and in dips. Those at the Fermi level are averaged over about 0.1 eV, so beside a steep edge they take in its tail.", "The rest of the states lies in shells that aren't named, such as most elements' outer s, or in no orbital, as between the atoms. Most metals' empty p shells aren't projected on, so their neighbours' counts and shares take in part of that weight.", "These states are calculated without spin–orbit coupling, which would split Ir 5d.", "The remaining notes are on the crystal's structure and ground state.", "r²SCAN can give a metal moments that are too large, or that the real one lacks, and can choose the wrong order."], "values": {"filled_shells": {"Ni 3d": {"electrons_per_atom": 8.7, "centre_eV": -2.34, "lower_mark_eV": -4.5, "upper_mark_eV": -0.7}, "Ir 5d": {"electrons_per_atom": 7.9, "centre_eV": -3.69, "lower_mark_eV": -6.6, "upper_mark_eV": -0.7}}, "states_at_the_fermi_level_per_eV_per_atom": 0.92, "mean_states_per_eV_per_atom_in_ranges_from_the_fermi_level": {"−1.5 to 0 eV": 1.26, "−0.3 to 0 eV": 1.03, "0 to 0.3 eV": 0.87, "0 to 1.5 eV": 0.86}, "shares_at_the_fermi_level_percent": {"Ir 5d": 68, "Ni 3d": 26, "the rest": 6}, "states_at_the_fermi_level_per_eV_per_atom_of_its_element": {"Ni 3d": 0.95, "Ir 5d": 0.84}}, "structure": {"cell": {"a": 5.33, "b": 7.597, "c": 2.683}, "sites": [["Ni", "2a", 0, 0, 0], ["Ir", "2b", 0.5, 0, 0], ["Ir", "4f", 0.25, 0.25, 0.5]], "relaxed_in": "r²SCAN", "starting_structure": "a calculated one from the Alexandria database"}, "ground_state": {"method": "r²SCAN", "program": "our DFT code", "energy_above_hull_meV_per_atom": 51, "magnetic_order": "ferromagnetic"}, "notes_on_the_results": {"notes": ["Within 1.5 eV of the Fermi level the density of states, per eV and atom and averaged over about 0.1 eV, is highest (1.58) at the lower end of that range. Within 1.5 eV of the Fermi level it is lowest (0.56) at the upper end of that range.", "The remaining notes are on the crystal's structure and ground state.", "Another structure of this formula, one from the Materials Project in space group I4/mmm, lies 32 meV per atom below the crystal."]}, "run_times": {"this_property": ["Our DFT code, r²SCAN single point with density of states (4 atoms, 832 k-points, 5,400-point k-mesh for the density of states, spin-polarised): 25 s on 16 vCPUs (Intel Xeon)."]}}